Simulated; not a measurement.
{"formula": "Sc7NCl12", "space_group": "R-3", "property": "dielectric response", "method": {"name": "PBEsol perturbation theory, at 0 K", "program": "dft", "known_error": "In our tests of PBEsol on magnetic insulators, nearly all with a U, the electronic permittivity was typically 17% above the measured one (17 crystals, whose mean errors ran from 5 to 40%), and the static one typically 15% off, mostly too high, and at worst by about 43% (19, many measured at room temperature)."}, "notes": ["HSE06, or a U, can also open a gap in a crystal that is really a metal, and an insulator's response then doesn't apply to it.", "The remaining notes are on the crystal's structure and ground state.", "Without a U, r²SCAN can turn an insulating oxide or halide with moments into a metal.", "r²SCAN can give a metal moments that are too large, or that the real one lacks, and can choose the wrong order."], "caution": "Some of these results are doubtful; see the notes after them.", "structure": {"cell": {"a": 12.966, "c": 8.782}, "sites": [["Sc", "3a", 0, 0, 0], ["Sc", "18f", 0.0432, 0.1581, 0.3574], ["N", "3b", 0, 0, 0.5], ["Cl", "18f", 0.0242, 0.5859, 0.1625], ["Cl", "18f", 0.0499, 0.1786, 0.8313]], "relaxed_in": "r²SCAN", "starting_structure": "a calculated one from the Materials Project"}, "values": {"static_permittivity": null, "electronic_permittivity": null, "ionic_permittivity": null, "refractive_index": null, "principal_refractive_indices": null, "birefringence": null, "reflectance_below_the_gap": null, "electronic_polarisability_Å3_per_formula_unit": null, "static_permittivity_tensor": null, "electronic_permittivity_tensor": null, "born_charges_e": null, "infrared_active_frequencies_cm-1": null, "permittivity_that_each_adds": null, "other_optical_frequencies_cm-1": null, "highest_polar_longitudinal_frequency_cm-1": null}, "ground_state": {"method": "r²SCAN", "program": "dft", "energy_above_hull_meV_per_atom": 0, "magnetic_order": "ferrimagnetic"}, "notes_on_the_results": {"notes": ["No permittivity is given. In r²SCAN the gap is under 0.3 eV, so the crystal was relaxed again in PBEsol. These results are for that crystal, and the structure that is given is the one from which it began. The new cell is 4.1% smaller. In PBEsol the crystal has no gap, so it screens a steady field completely.", "The crystal has no gap in r²SCAN, and a separate run found one of 0.38 eV in HSE06."]}, "run_times": {"this_property": ["PBEsol single point (20 atoms, 3×3×3 k-mesh, spin-polarised): 13 s on 4 vCPUs (AMD EPYC).", "PBEsol single point, 3 runs (20 atoms, 224 k-points): from 11 s to 20 s (spin-polarised) on 16 vCPUs (AMD EPYC), summing to 46 s.", "PBEsol relaxation, 2 runs (20 atoms): 9 s (5×5×5 k-mesh, 2 steps) and 11 s (54 k-points, 6 steps) on 16 vCPUs (AMD EPYC).", "PBEsol single point with band energies, 2 runs (20 atoms, 5×5×5 k-mesh): 7 s (bands at 30 k-points) and 20 s (bands at 106 k-points) on 16 vCPUs (AMD EPYC).", "Together these used 26 vCPU-minutes."]}}